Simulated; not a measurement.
{"formula": "MnPd2", "space_group": "Pnma", "property": "barrier to an atom's migration", "of": {"atom": "Pd", "mechanism": "vacancy", "path": "the easiest"}, "method": {"name": "r²SCAN in a supercell, on paths from nudged elastic bands in the learned potential PET-OMat", "program": "The DFT code, with UPET 0.3.1 and ASE 3.30 for the paths", "known_error": "For vacancies in eight pure metals in our tests, plain r²SCAN missed measured barriers by 0.12 eV on average."}, "notes": ["The barrier is the least energy, above the lowest form of one isolated vacancy, at which the hops that were found join into an endless path. The energy to make the vacancy, its binding to other defects, and zero-point motion are left out.", "The supercell has 48 atoms and repeats every 9.7 Å, with the crystal's lattice held. The vacancy is neutral, since the crystal is a metal.", "The potential's own figures and the size corrections come from structures that the learned potential PET-OMat relaxed and DFT didn't. The potential was trained on PBE.", "Each energy has its own size correction, for the strain between the defect and its periodic copies, which the potential finds in a cell of 288 atoms.", "The limiting hop is that of DFT's path, and needn't be the one that sets the potential's own barrier.", "PET-OMat takes no spins as input, and learned mostly from parallel ones.", "An element's sites are numbered in the order in which the structure lists them.", "The search follows a limited number of forms and hops, and can miss a lower path.", "Fixed settings of the search for hops, unless a run says otherwise: BFGS relaxes the defect's forms to 0.015 eV/Å or for 150 steps, whichever comes first. Each hop is first relaxed halfway along, in up to 5 of the roomiest ways past the atoms in between. Only hops that may bear on a barrier, and a few more, get a band, by one of those ways. Another way gets one only if its middle lies below that band's top, so a lower way can be missed. A band starts with 5 to 9 images between its ends, and has springs of 1 eV/Å² and the improved tangent. FIRE moves it to 0.3 eV/Å or for 25 steps, and then, with its top image climbing and looser limits for the others, to 0.04 eV/Å or for 80 steps. A band that passes a resting place is split there. A top image that hasn't settled is then moved on its own, by BFGS. A hop is given up if its ends relax to other places, if over 0.12 eV/Å is left on its top image, or if an atom jumps over 2.2 Å between images. In a larger cell BFGS relaxes each form and saddle to 0.01 eV/Å or for 110 steps, with a saddle kept from moving along its unstable mode, or along its band if none is found. It counts as lost there if its fastest atom's distance to one of its 4 nearest neighbours changes by over 0.3 Å. Any band still running 120 minutes into the search is stopped, and so is any relaxation at 180 minutes.", "Fixed settings of the denser bands in PET-OMat: up to 12 hops that still have no saddle, and may decide the easiest path or the barrier that was asked for, get such bands from two starts, and keep the lower. Those have 7 to 35 images between their ends, whatever number the run has set, and springs of 5 eV/Å². FIRE moves them whole for up to 250 steps, and only then do their top images climb, by BFGS. They are given up 220 minutes into the search, and in this potential the search's other two limits on time are 180 minutes longer than usual.", "Fixed settings of DFT's correction of a hop: it takes up to 10 quasi-Newton steps, which start from the potential's force constants and move no atom over 0.2 Å. They end once the next is predicted to change the energy by under 0.02 eV, or 0.06 after the last that is allowed, and that change is added. A saddle whose first forces reach 0.15 eV/Å (rms) is also tested by a step off it, if any step is left.", "The remaining notes are on the crystal's structure and ground state.", "r²SCAN can give a metal moments that are too large, or that the real one lacks, and can choose the wrong order.", "r²SCAN's large moments on Mn made several metals' volumes over 5% too large in our tests."], "values": {"barrier_eV": 1.0, "path_crosses_the_crystal": "along a", "hops_calculated_in_DFT": [{"between": "Pd1 and Pd1", "length_Å": 2.74, "direction": "in the ac plane", "saddle_above_the_lowest_form_eV": 1.0}, {"between": "Pd1 and Pd2", "length_Å": 2.79, "saddle_above_the_lowest_form_eV": 1.13}], "energy_above_the_lowest_form_eV": {"Pd1": 0.0, "Pd2": 0.06}, "neighbours_of_the_moving_atom": {"at_the_limiting_saddle": "3 Mn at 2.51 to 2.93 Å and 4 Pd at 2.61 to 3.01 Å", "nearest_other_atom_there": "Mn at 3.15 Å", "nearest_Mn_there_had_they_not_moved": "2.37 to 2.99 Å", "nearest_Mn_when_it_is_on_its_lattice_site": "5 at 2.68 to 2.81 Å"}, "size_correction_in_the_barrier_eV": -0.01, "by_the_learned_potential_alone": {"barrier_eV": 1.02, "energies_along_the_limiting_hop_without_size_correction_eV": [0.01, 0.27, 0.8, 1.05, 0.76, 0.24, 0.01], "limiting_hop_bows_by_Å": 0.0}}, "structure": {"cell": {"a": 5.465, "b": 4.004, "c": 8.144}, "sites": [["Mn", "4c", 0.1465, 0.25, 0.0932], ["Pd", "4c", 0.0956, 0.25, 0.7617], ["Pd", "4c", 0.1428, 0.25, 0.4237]], "relaxed_in": "r²SCAN", "starting_structure": "a calculated one from the Materials Project"}, "ground_state": {"method": "r²SCAN", "program": "dft", "energy_above_hull_meV_per_atom": 0, "magnetic_order": "antiferromagnetic"}, "notes_on_the_results": {"notes": ["As the potential relaxes it, without DFT, the vacancy is lowest at Pd1. It is 0.01 eV higher at Pd2.", "For the lowest vacancy and the other form, DFT's energy is that of a structure which the potential relaxed and DFT didn't, since DFT's forces on it were already small. Only hops between Pd's own sites were tried, though in an alloy a path through another element's may be lower.", "The supercell's net moment is 0.2 μB with the vacancy at rest, and 0.3 at the saddle. Each was started from one pattern of spins, and other states of the spins or orbitals, which weren't searched, could shift the barrier.", "On the potential's vacancy and saddle, r²SCAN found forces of 0.06 eV/Å (rms). Relaxing the saddle in r²SCAN moved atoms by up to 0.05 Å. That took 1 step for the saddle.", "Of 10 candidate hops, the potential has a finished band for 5. With no correction for the cell's size, it has the limiting hop's top at 1.05 eV. The lowest hops that this calculation left to the potential are one from Pd1 to Pd2, of 2.76 Å in the ac plane, with its top at 1.04 eV; one from Pd1 to Pd2, of 2.83 Å, at 1.17 eV; one from Pd2 to Pd2, of 2.83 Å, at 1.30 eV. Those with no finished band include one from Pd1 to Pd2, of 3.56 Å in the ac plane, whose roughly relaxed middle lies at 2.45 eV.", "By the potential alone, on structures that it relaxed and with its size corrections, joining hops into one network in the bc plane takes no more than its own easiest path.", "Joining hops into one network in all three directions takes 1.13 eV, by a calculation that rests partly on structures which only the potential relaxed.", "In the supercell the potential has 1.01 eV for the saddle that limits its own easiest path, and on the same structures, with no atom moved, a second potential, MACE-MPA-0, has 1.02 eV."]}, "run_times": {"this_property": ["The learned potential PET-OMat, relaxations and nudged elastic bands for a vacancy's hops, then single points of the smaller cell in MACE-MPA-0 (47 atoms, at least 5 paths, minima and saddles relaxed again with 287 atoms): 1.8 min on 16 vCPUs (AMD EPYC).", "The learned potential PET-OMat, finite-difference Hessian to precondition DFT's steps, 4 runs (47 atoms): 19 to 34 s each on 4 vCPUs (AMD EPYC), summing to 1.8 min.", "r²SCAN single point, 6 runs (47 atoms, 72 k-points, spin-polarised): 1.8 to 3.3 min each on 16 vCPUs (AMD EPYC), summing to 14 min.", "Together these used 4.3 vCPU-hours."]}}